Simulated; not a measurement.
{"formula": "Zr4GaAlC2", "space_group": "P-6m2", "property": "Bader charges", "method": {"name": "r²SCAN, with Bader's analysis of the density", "program": "our DFT code", "known_error": "In our tests on over 100 crystals, our DFT code's and VASP's mean charges of an element differed by 0.01 e in the median, and by about 0.3 e at most, in perchlorates, where our DFT code's match a calculation with all the electrons."}, "notes": ["Sites are numbered by element in the order of the structure's list, and are given only where an element's atoms differ by 0.05 e or more.", "A Bader charge is not an oxidation state: in a salt it's usually smaller, and in an alloy it also counts how the atoms share the space.", "Our own script averages the atoms' charges, and gives any maximum of the density on a bond between two like atoms of a non-metal or metalloid to those atoms.", "Electrons between the atoms, as in an electride, count as an atom's unless the density has a maximum there."], "values": {"mean_charges_e": {"Zr": 1.61, "Ga": -1.09, "Al": -0.96, "C": -2.2}, "charges_of_unlike_sites_e": {"Zr1": 1.57, "Zr2": 1.66}, "mean_basin_volumes_Å3": {"Zr": 14.3, "Ga": 25.3, "Al": 26.1, "C": 14.6}}, "structure": {"cell": {"a": 3.325, "c": 14.366}, "sites": [["Zr", "2g", 0, 0, 0.335], ["Zr", "2h", "1/3", "2/3", 0.1589], ["Ga", "1a", 0, 0, 0], ["Al", "1d", "1/3", "2/3", 0.5], ["C", "2i", "2/3", "1/3", 0.2464]], "relaxed_in": "r²SCAN", "starting_structure": "a calculated one from the Open Quantum Materials Database"}, "ground_state": {"method": "r²SCAN", "program": "our DFT code", "energy_above_hull_meV_per_atom": 52, "magnetic_order": "none"}, "run_times": {"this_property": ["Our DFT code, r²SCAN single point with Bader charges (8 atoms, 900 k-points): 20 s on 4 vCPUs (AMD EPYC)."]}}